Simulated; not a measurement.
{"formula": "NaBiWMoO8", "space_group": "I-4", "property": "electric field gradients and quadrupole couplings", "method": {"name": "r²SCAN", "program": "dft", "known_error": "In our tests on 74 crystals, 83 quadrupole couplings of various elements lay typically 10% from the measured ones, and within 25% four times in five, though small ones can be far off."}, "notes": ["The gradients are for atoms at rest. Vzz is the tensor's principal value of largest size. A coupling is the size of eQVzz/h, for the isotope's tabulated quadrupole moment Q (Stone, IAEA, INDC(NDS)-0833, 2021, and for Bi arXiv:2503.19488). A site's number counts its element's sites in the structure's order. The gradients are calculated with harder PAW data than usual, which can change the gradients at elements other than Bi by about a tenth.", "Spin–orbit coupling is left out, which can move the gradients at and beside Bi and W. In our tests it moved some heavy elements' by next to nothing, and Bi's in Bi₂Se₃ by over half.", "The remaining notes are on the crystal's structure and ground state.", "With spin–orbit coupling a gap in r²SCAN is usually too narrow, so it needn't be nearer the real one than the gap without."], "values": {"sites": {"Na": {"Vzz_1e21_V_per_m2": -0.38, "asymmetry": 0.0, "isotope": "23Na", "quadrupole_coupling_size_MHz": 0.952, "highest_NQR_line_MHz": 0.476}, "Bi": {"Vzz_1e21_V_per_m2": -1.41, "asymmetry": 0.0, "Vzz_axis": "along c", "isotope": "209Bi", "quadrupole_coupling_size_MHz": 14.4, "highest_NQR_line_MHz": 2.39}, "W": {"Vzz_1e21_V_per_m2": 24.6, "asymmetry": 0.0}, "Mo": {"Vzz_1e21_V_per_m2": 1.75, "asymmetry": 0.0, "isotope": "95Mo", "quadrupole_coupling_size_MHz": 0.928, "highest_NQR_line_MHz": 0.278}, "O1": {"Vzz_1e21_V_per_m2": 3.67, "asymmetry": 0.2, "isotope": "17O", "quadrupole_coupling_size_MHz": 2.27, "highest_NQR_line_MHz": 0.677}, "O2": {"Vzz_1e21_V_per_m2": 3.39, "asymmetry": 0.55, "isotope": "17O", "quadrupole_coupling_size_MHz": 2.1, "highest_NQR_line_MHz": 0.598}}}, "structure": {"cell": {"a": 5.267, "c": 11.419}, "sites": [["Na", "2a", 0, 0, 0], ["Bi", "2c", 0, 0.5, 0.25], ["W", "2d", 0, 0.5, 0.75], ["Mo", "2b", 0, 0, 0.5], ["O", "8g", 0.1485, 0.237, 0.4128], ["O", "8g", 0.1554, 0.7417, 0.8336]], "relaxed_in": "r²SCAN", "starting_structure": "a calculated one from the Open Quantum Materials Database"}, "ground_state": {"method": "r²SCAN", "program": "dft", "energy_above_hull_meV_per_atom": 1, "magnetic_order": "none"}, "notes_on_the_results": {"notes": ["By Löwdin's projections, Bi's p orbital along the axis of Vzz holds 0.48 electrons, and the two across it 0.47 each on average. These counts move charge from anions to cations, so they compare only between sites with like neighbours, and to about 0.03 electron. In our tests an imbalance of under 0.2 electron followed the gradient poorly.", "The remaining notes are on the crystal's structure and ground state.", "Without spin–orbit coupling, a wide gap in r²SCAN of an oxide of Bi is typically within about 10% of the measured edge of absorption."]}, "run_times": {"this_property": ["r²SCAN single point with electric field gradients (12 atoms, 245 k-points, 800 eV cutoff): 32 s on 4 vCPUs (Intel Xeon).", "r²SCAN single point (12 atoms, 245 k-points): 15 s on 4 vCPUs (Intel Xeon).", "Together these used 3.1 vCPU-minutes."]}}